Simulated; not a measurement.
{"formula": "C7H3BrFNO3", "space_group": "P2_1", "property": "electric field gradients and quadrupole couplings", "method": {"name": "r²SCAN+rVV10", "program": "dft", "known_error": "In our tests on 74 crystals, 83 quadrupole couplings of various elements lay typically 10% from the measured ones, and within 25% four times in five, though small ones can be far off."}, "notes": ["The gradients are for atoms at rest. Vzz is the tensor's principal value of largest size. A coupling is the size of eQVzz/h, for the isotope's tabulated quadrupole moment Q (Stone, IAEA, INDC(NDS)-0833, 2021). A site's number counts its element's sites in the structure's order.", "Our tests had no ²H, and no ¹⁴N in a molecule. Where water or a CH₃, NH₃ or NH₄ group turns, a measured coupling is an average, and can be far smaller.", "The remaining notes are on the crystal's structure and ground state.", "In a crystal of molecules, the gap in r²SCAN+rVV10 was typically 35 to 45% narrower than by G₀W₀ in our tests."], "values": {"sites": {"C1": {"Vzz_1e21_V_per_m2": 3.05, "asymmetry": 0.29}, "C2": {"Vzz_1e21_V_per_m2": -2.82, "asymmetry": 0.61}, "C3": {"Vzz_1e21_V_per_m2": 2.9, "asymmetry": 0.44}, "C4": {"Vzz_1e21_V_per_m2": -2.9, "asymmetry": 0.56}, "C5": {"Vzz_1e21_V_per_m2": 2.26, "asymmetry": 0.19}, "C6": {"Vzz_1e21_V_per_m2": -3.9, "asymmetry": 0.79}, "C7": {"Vzz_1e21_V_per_m2": 5.46, "asymmetry": 0.39}, "H1": {"Vzz_1e21_V_per_m2": 2.81, "asymmetry": 0.05, "isotope": "2H", "quadrupole_coupling_size_MHz": 0.194, "highest_NQR_line_MHz": 0.148}, "H2": {"Vzz_1e21_V_per_m2": 2.72, "asymmetry": 0.04, "isotope": "2H", "quadrupole_coupling_size_MHz": 0.188, "highest_NQR_line_MHz": 0.143}, "H3": {"Vzz_1e21_V_per_m2": 2.5, "asymmetry": 0.04, "isotope": "2H", "quadrupole_coupling_size_MHz": 0.173, "highest_NQR_line_MHz": 0.131}, "O1": {"Vzz_1e21_V_per_m2": -22.2, "asymmetry": 0.67, "isotope": "17O", "quadrupole_coupling_size_MHz": 13.7, "highest_NQR_line_MHz": 3.83}, "O2": {"Vzz_1e21_V_per_m2": -22.4, "asymmetry": 0.63, "isotope": "17O", "quadrupole_coupling_size_MHz": 13.8, "highest_NQR_line_MHz": 3.9}, "O3": {"Vzz_1e21_V_per_m2": -18.5, "asymmetry": 0.39, "isotope": "17O", "quadrupole_coupling_size_MHz": 11.4, "highest_NQR_line_MHz": 3.34}, "N": {"Vzz_1e21_V_per_m2": -2.07, "asymmetry": 0.25, "isotope": "14N", "quadrupole_coupling_size_MHz": 1.02, "highest_NQR_line_MHz": 0.831}, "Br": {"Vzz_1e21_V_per_m2": 79.4, "asymmetry": 0.15, "Vzz_axis": "towards a neighbouring C", "isotope": "79Br", "quadrupole_coupling_size_MHz": 593, "highest_NQR_line_MHz": 298}, "F": {"Vzz_1e21_V_per_m2": 27.8, "asymmetry": 0.24}}}, "structure": {"cell": {"a": 4.853, "b": 6.11, "c": 12.881, "beta": 96.82}, "sites": [["C", "2a", 0.0773, 0, 0.3003], ["C", "2a", 0.0902, 0.71, 0.176], ["C", "2a", 0.0984, 0.0885, 0.7757], ["C", "2a", 0.1113, 0.3815, 0.6497], ["C", "2a", 0.1807, 0.9175, 0.2117], ["C", "2a", 0.1976, 0.177, 0.6887], ["C", "2a", 0.3577, 0.0674, 0.1572], ["H", "2a", 0.1437, 0.1612, 0.328], ["H", "2a", 0.1726, 0.9308, 0.8054], ["H", "2a", 0.3646, 0.0432, 0.0734], ["O", "2a", 0.0655, 0.4618, 0.0404], ["O", "2a", 0.4227, 0.677, 0.0639], ["O", "2a", 0.4813, 0.2174, 0.2041], ["N", "2a", 0.1999, 0.6092, 0.0867], ["Br", "2a", 0.2624, 0.4946, 0.5336], ["F", "2a", 0.3812, 0.0635, 0.6415]], "relaxed_in": "r²SCAN+rVV10", "starting_structure": "a measured one from the Crystallography Open Database"}, "ground_state": {"method": "r²SCAN+rVV10", "program": "dft", "energy_above_hull_meV_per_atom": 501, "magnetic_order": "none"}, "notes_on_the_results": {"notes": ["By Löwdin's projections, Br's p orbital along the axis of Vzz holds 1.16 electrons, and the two across it 1.93 each on average. These counts move charge from anions to cations, so they compare only between sites with like neighbours, and to about 0.03 electron. In our tests such counts followed large changes of a gradient, but not always those of about 10%.", "The remaining notes are on the crystal's structure and ground state.", "Its volume ends 5% smaller than in the measured structure from which it began. The calculation leaves out thermal and zero-point expansion."]}, "run_times": {"this_property": ["r²SCAN+rVV10 single point with electric field gradients (32 atoms, 112 k-points): 19 s on 16 vCPUs (AMD EPYC).", "r²SCAN+rVV10 single point (32 atoms, 112 k-points): 25 s on 16 vCPUs (Intel Xeon).", "Together these used 12 vCPU-minutes."]}}